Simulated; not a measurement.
{"series": "Mo(PhEt)2* → Mo(PhEt)* + PhEt* (PhEt is ethylbenzene, C8H10), on the clean faces of conductors", "what_changes": "the face", "about": "These values are gathered from the members' own records, and the series may have further members that aren't given here. A pair of members is compared in the methods that have both. The methods disagree on it if two put it in opposite orders, each by more than any stated margin, and it's otherwise too close to tell if one is within that margin. Signs are counted likewise. A percentage is null where the mean size is within the margin. Agreement between methods doesn't show that they're right.", "quantities": [{"quantity": "the reaction's energy, in eV", "methods_and_checks": ["Plane-wave PAW DFT. rev-vdW-DF2 made the structures and vibrations, from starts that learned potentials proposed, and r²SCAN+rVV10, optB88-vdW and RPBE are single points on those structures. optB88-vdW is close kin to rev-vdW-DF2, so their agreement shows little, and RPBE has no dispersion, so it binds large fragments too weakly. A star marks what is adsorbed. Each fragment is alone in its cell on a clean face, where a film that grows is crowded and rough. Energies are electronic, with no zero-point energy unless they say so. Against 9 binding energies of H, O and small molecules on Ru, Rh and Ir, derived from measurements, the mean absolute error was 0.33 eV (29% of the mean size) in rev-vdW-DF2, 0.49 (43%) in r²SCAN+rVV10, 0.33 (29%) in optB88-vdW and 0.29 (25%) in RPBE. In rev-vdW-DF2, all of them were too strong. RPBE's error is mostly that of NH₃ and two alkanes, which it binds too weakly or not at all. In rev-vdW-DF2, 7 differences between them of over 0.2 eV (0.61 on average) were 25% off, and 100% had the right sign. So rev-vdW-DF2 missed our pass mark (0.2 eV and 25%, with differences under 50% off and 85% right in sign). Trends between faces are barely tested. No measured case had a halogen, a precursor or a large ligand, or was on Mo or a compound. In all 26 whole reactions that were checked against tabulated enthalpies (of metal halides, carbonyls and RuO₄), all four methods put the way from the gaseous precursor to the film too far uphill, by a mean 1.6 to 1.9 eV a molecule (47% to 57% of the mean size). Their spread doesn't show this error, and how it's shared among the steps is unknown."], "members": [{"member": "Mo(110)", "note": "Mo(PhEt)2* is taken as it lands from the gas, with no full bond from its Mo to the slab. A form with one may be much lower, and may be the one in which it lands on another face. Mo(PhEt)* has a ring that lies on the slab, and holds its Mo by only one carbon, so it's well on the way to splitting.", "rev-vdW-DF2": -3.34, "r²SCAN+rVV10": -3.56, "optB88-vdW": -3.21, "RPBE": -2.56}, {"member": "Mo(111)", "note": "Mo(PhEt)2* has a ring that lies on the slab, and holds its Mo by only one carbon, so it's well on the way to splitting.", "rev-vdW-DF2": -3.13, "r²SCAN+rVV10": -3.42, "optB88-vdW": -2.97, "RPBE": -3.24}, {"member": "Mo(321)", "note": "Mo(PhEt)2* has a ring that lies on the slab, and holds its Mo by only one carbon, so it's well on the way to splitting. Mo(PhEt)* has a ring that lies on the slab, and holds its Mo by only one carbon, so it's well on the way to splitting.", "rev-vdW-DF2": -0.47, "r²SCAN+rVV10": -0.58, "optB88-vdW": -0.36, "RPBE": -0.09}], "agreement": {"margin": 0.05, "all methods but RPBE": {"on_each_member's_sign": {"agree": 3, "disagree": 0}, "on_each_pair's_order": {"agree": 3, "disagree": 0}}, "all methods": {"on_each_member's_sign": {"agree": 3, "disagree": 0}, "on_each_pair's_order": {"agree": 2, "disagree": 1}}, "r²SCAN+rVV10 against rev-vdW-DF2": {"on_each_member's_sign": {"agree": 3, "disagree": 0}, "on_each_pair's_order": {"agree": 3, "disagree": 0}, "mean_difference": -0.207, "mean_absolute_difference_as_percent_of_the_mean_size": 8.9, "mean_absolute_difference_in_changes_between_members_as_percent_of_their_mean_size": 6.3}, "optB88-vdW against rev-vdW-DF2": {"on_each_member's_sign": {"agree": 3, "disagree": 0}, "on_each_pair's_order": {"agree": 3, "disagree": 0}, "mean_difference": 0.133, "mean_absolute_difference_as_percent_of_the_mean_size": 5.8, "mean_absolute_difference_in_changes_between_members_as_percent_of_their_mean_size": 1.7}, "RPBE against rev-vdW-DF2": {"on_each_member's_sign": {"agree": 3, "disagree": 0}, "on_each_pair's_order": {"agree": 2, "disagree": 1}, "mean_difference": 0.35, "mean_absolute_difference_as_percent_of_the_mean_size": 18.3, "mean_absolute_difference_in_changes_between_members_as_percent_of_their_mean_size": 31.0}}}, {"quantity": "the barrier, as the rise from the reactants to the highest of them, the top and the products, in eV", "methods_and_checks": ["Plane-wave PAW DFT. rev-vdW-DF2 made the structures and vibrations, from starts that learned potentials proposed, and r²SCAN+rVV10, optB88-vdW and RPBE are single points on those structures. optB88-vdW is close kin to rev-vdW-DF2, so their agreement shows little, and RPBE has no dispersion, so it binds large fragments too weakly. A star marks what is adsorbed. Each fragment is alone in its cell on a clean face, where a film that grows is crowded and rough. Energies are electronic, with no zero-point energy unless they say so. Against 15 barriers of small molecules on Ru, Rh, Ir and NiAl, derived from measurements (three are those of functionals that match molecular beams, one of them RPBE), the mean absolute error was 0.41 eV (46% of the mean size) in rev-vdW-DF2, 0.50 (55%) in r²SCAN+rVV10, 0.35 (39%) in optB88-vdW and 0.16 (18%) in RPBE. On average rev-vdW-DF2 put the 7 from the gas 0.56 eV (77%) too low, the 5 splittings on the surface 0.29 eV (31%) too low and the 3 recombinations 0.28 eV (22%) too high. In rev-vdW-DF2, 29 differences between them of over 0.2 eV (0.87 on average) were 58% off, and 86% had the right sign. So rev-vdW-DF2 missed our pass mark (0.2 eV and 25%, with differences under 50% off and 85% right in sign). RPBE met it. Trends between faces are barely tested. No measured case had a halogen, a precursor or a large ligand, or was on Mo or a silicide. In all 26 whole reactions that were checked against tabulated enthalpies (of metal halides, carbonyls and RuO₄), all four methods put the way from the gaseous precursor to the film too far uphill, by a mean 1.6 to 1.9 eV a molecule (47% to 57% of the mean size). Their spread doesn't show this error, and how it's shared among the steps is unknown."], "members": [{"member": "Mo(110)", "note": "On the lowest proposed path DFT couldn't converge this step's saddle, so the barrier is only an estimate, which may be too high or too low. Mo(PhEt)2* is taken as it lands from the gas, with no full bond from its Mo to the slab. A form with one may be much lower, and may be the one in which it lands on another face. Mo(PhEt)* has a ring that lies on the slab, and holds its Mo by only one carbon, so it's well on the way to splitting. ", "r²SCAN+rVV10": 1.04, "optB88-vdW": 1.09, "RPBE": 1.12}, {"member": "Mo(111)", "note": "Mo(PhEt)2* has a ring that lies on the slab, and holds its Mo by only one carbon, so it's well on the way to splitting.", "rev-vdW-DF2": 0.15, "r²SCAN+rVV10": 0.21, "optB88-vdW": 0.1, "RPBE": 0.05}, {"member": "Mo(321)", "note": "Mo(PhEt)2* has a ring that lies on the slab, and holds its Mo by only one carbon, so it's well on the way to splitting. Mo(PhEt)* has a ring that lies on the slab, and holds its Mo by only one carbon, so it's well on the way to splitting. ", "rev-vdW-DF2": 0.33, "r²SCAN+rVV10": 0.38, "optB88-vdW": 0.26, "RPBE": 0.27}]}]}